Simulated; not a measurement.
{"series": "the reactions of one O vacancy (at O208, a vacancy of O) in a stack of SiO₂ on Si(001) (model 3), by the reagent", "what_changes": "the reagent", "about": "These values are gathered from the members' own records, and the series may have further members that aren't given here. A pair of members is compared in the methods that have both. The methods disagree on it if two put it in opposite orders, each by more than any stated margin, and it's otherwise too close to tell if one is within that margin. Signs are counted likewise. A percentage is null where the mean size is within the margin. Agreement between methods doesn't show that they're right.", "quantities": [{"quantity": "the barrier from the start, in eV", "methods_and_checks": [{"for": ["H that leaves"], "about": "Plane-wave PAW DFT, with waves that fade out about a cutoff of 510 eV and end at 561, the one k-point (¼, ¼, ¼) and 0.01 eV of Gaussian smearing. A learned potential proposed each route, and r²SCAN and HSE06 each relaxed its ends and its elastic band, unless a member's note says otherwise. The other hybrids are single points on HSE06's path, and the other functionals on r²SCAN's. Each member has its own lowest route, so the partner atoms can differ, as well as what the series changes. A route has a start and an end. Each is this route's own local minimum, with the reactants or the products side by side, and their lowest form can lie well under it. Against 10 measured activation energies of H₂'s reaction with dangling bonds and of the H's loss, with zero-point terms, HSE06 was 0.35 eV off on average (16% of their size). That missed our marks, but beat predicting no change between like cases. The others' mean misses were: HISS 0.36 eV (17%), r²SCAN 0.39 eV (18%). At the Si and Ge of a channel, its barriers counted from H₂ in the gas were on average 0.33 eV too low (21%), and its energies to free an H atom 0.48 eV too high (18%). Some of the measured barriers count from H₂ dissolved in the oxide, which could move that first error by 0.1 eV (6%) either way. Those are all in Si, SiGe, SiC or SiO₂, and no other material's, passivant's or step's energy was checked. On SiO₂ on Si(001) (model 3): The disorder of so small a cell leaves a built-in field of about 0.5 V/nm in the film, in HSE06, which shifts its levels with depth."}, {"for": ["H₂", "H₂O"], "about": "Plane-wave PAW DFT, with waves that fade out about a cutoff of 510 eV and end at 561, the one k-point (¼, ¼, ¼) and 0.01 eV of Gaussian smearing. A learned potential proposed each route, and r²SCAN and HSE06 each relaxed its ends and its elastic band, unless a member's note says otherwise. The other hybrids are single points on HSE06's path, and the other functionals on r²SCAN's. Each member has its own lowest route, so the partner atoms can differ, as well as what the series changes. A route has a start and an end. Each is this route's own local minimum, with the reactants or the products side by side, and their lowest form can lie well under it. A site alone was relaxed once from the clean stack's structure, with no search for lower forms. Against 10 measured activation energies of H₂'s reaction with dangling bonds and of the H's loss, with zero-point terms, HSE06 was 0.35 eV off on average (16% of their size). That missed our marks, but beat predicting no change between like cases. The others' mean misses were: HISS 0.36 eV (17%), r²SCAN 0.39 eV (18%). At the Si and Ge of a channel, its barriers counted from H₂ in the gas were on average 0.33 eV too low (21%), and its energies to free an H atom 0.48 eV too high (18%). Some of the measured barriers count from H₂ dissolved in the oxide, which could move that first error by 0.1 eV (6%) either way. Those are all in Si, SiGe, SiC or SiO₂, and no other material's, passivant's or step's energy was checked. On SiO₂ on Si(001) (model 3): The disorder of so small a cell leaves a built-in field of about 0.5 V/nm in the film, in HSE06, which shifts its levels with depth."}], "members": [{"member": "H that leaves", "note": "The step is Si–H–Si → Si–Si + H on a nearby anion, in a cell of charge +1.", "HSE06": 1.8, "HISS": 2.01, "r²SCAN": 1.83}, {"member": "H₂", "note": "The step is Si–Si + H₂ → Si–H + H–Si.", "HSE06": 1.48, "HISS": 1.57, "r²SCAN": 1.48, "r²SCAN+rVV10": 1.48, "RPBE": 1.54}, {"member": "H₂O", "note": "The step is Si–Si + H₂O → Si–OH + H–Si. In HSE06 and r²SCAN the step between the relaxed ends differs from its name, as Si98–O209 is bonded at both ends. In r²SCAN another route's start, with the reactants placed otherwise, lies 0.17 eV under this one's, so the barrier from there is that much higher.", "HSE06": 0.32, "HISS": 0.3, "r²SCAN": 0.34, "r²SCAN+rVV10": 0.34, "RPBE": 0.47}], "agreement": {"margin": 0.05, "all methods": {"on_each_member's_sign": {"agree": 3, "disagree": 0}, "on_each_pair's_order": {"agree": 3, "disagree": 0}}, "HISS against HSE06": {"on_each_member's_sign": {"agree": 3, "disagree": 0}, "on_each_pair's_order": {"agree": 3, "disagree": 0}, "mean_difference": 0.0933, "mean_absolute_difference_as_percent_of_the_mean_size": 8.9, "mean_absolute_difference_in_changes_between_members_as_percent_of_their_mean_size": 15.5}, "r²SCAN against HSE06": {"on_each_member's_sign": {"agree": 3, "disagree": 0}, "on_each_pair's_order": {"agree": 3, "disagree": 0}, "mean_difference": 0.0167, "mean_absolute_difference_as_percent_of_the_mean_size": 1.4, "mean_absolute_difference_in_changes_between_members_as_percent_of_their_mean_size": 2.0}, "r²SCAN+rVV10 against HSE06": {"on_each_member's_sign": {"agree": 2, "disagree": 0}, "on_each_pair's_order": {"agree": 1, "disagree": 0}, "mean_difference": 0.01, "mean_absolute_difference_as_percent_of_the_mean_size": 1.1, "mean_absolute_difference_in_changes_between_members_as_percent_of_their_mean_size": 1.7}, "RPBE against HSE06": {"on_each_member's_sign": {"agree": 2, "disagree": 0}, "on_each_pair's_order": {"agree": 1, "disagree": 0}, "mean_difference": 0.105, "mean_absolute_difference_as_percent_of_the_mean_size": 11.7, "mean_absolute_difference_in_changes_between_members_as_percent_of_their_mean_size": 7.8}}}, {"quantity": "the reverse barrier, in eV", "methods_and_checks": [{"for": ["H that leaves"], "about": "Plane-wave PAW DFT, with waves that fade out about a cutoff of 510 eV and end at 561, the one k-point (¼, ¼, ¼) and 0.01 eV of Gaussian smearing. A learned potential proposed each route, and r²SCAN and HSE06 each relaxed its ends and its elastic band, unless a member's note says otherwise. The other hybrids are single points on HSE06's path, and the other functionals on r²SCAN's. Each member has its own lowest route, so the partner atoms can differ, as well as what the series changes. A route has a start and an end. Each is this route's own local minimum, with the reactants or the products side by side, and their lowest form can lie well under it. Against 10 measured activation energies of H₂'s reaction with dangling bonds and of the H's loss, with zero-point terms, HSE06 was 0.35 eV off on average (16% of their size). That missed our marks, but beat predicting no change between like cases. The others' mean misses were: HISS 0.36 eV (17%), r²SCAN 0.39 eV (18%). At the Si and Ge of a channel, its barriers counted from H₂ in the gas were on average 0.33 eV too low (21%), and its energies to free an H atom 0.48 eV too high (18%). Some of the measured barriers count from H₂ dissolved in the oxide, which could move that first error by 0.1 eV (6%) either way. Those are all in Si, SiGe, SiC or SiO₂, and no other material's, passivant's or step's energy was checked. On SiO₂ on Si(001) (model 3): The disorder of so small a cell leaves a built-in field of about 0.5 V/nm in the film, in HSE06, which shifts its levels with depth."}, {"for": ["H₂", "H₂O"], "about": "Plane-wave PAW DFT, with waves that fade out about a cutoff of 510 eV and end at 561, the one k-point (¼, ¼, ¼) and 0.01 eV of Gaussian smearing. A learned potential proposed each route, and r²SCAN and HSE06 each relaxed its ends and its elastic band, unless a member's note says otherwise. The other hybrids are single points on HSE06's path, and the other functionals on r²SCAN's. Each member has its own lowest route, so the partner atoms can differ, as well as what the series changes. A route has a start and an end. Each is this route's own local minimum, with the reactants or the products side by side, and their lowest form can lie well under it. A site alone was relaxed once from the clean stack's structure, with no search for lower forms. Against 10 measured activation energies of H₂'s reaction with dangling bonds and of the H's loss, with zero-point terms, HSE06 was 0.35 eV off on average (16% of their size). That missed our marks, but beat predicting no change between like cases. The others' mean misses were: HISS 0.36 eV (17%), r²SCAN 0.39 eV (18%). At the Si and Ge of a channel, its barriers counted from H₂ in the gas were on average 0.33 eV too low (21%), and its energies to free an H atom 0.48 eV too high (18%). Some of the measured barriers count from H₂ dissolved in the oxide, which could move that first error by 0.1 eV (6%) either way. Those are all in Si, SiGe, SiC or SiO₂, and no other material's, passivant's or step's energy was checked. On SiO₂ on Si(001) (model 3): The disorder of so small a cell leaves a built-in field of about 0.5 V/nm in the film, in HSE06, which shifts its levels with depth."}], "members": [{"member": "H that leaves", "note": "The step is Si–H–Si → Si–Si + H on a nearby anion, in a cell of charge +1.", "HSE06": 1.07, "HISS": 1.19, "r²SCAN": 0.98}, {"member": "H₂", "note": "The step is Si–Si + H₂ → Si–H + H–Si.", "HSE06": 2.07, "HISS": 2.32, "r²SCAN": 2.03, "r²SCAN+rVV10": 2.01, "RPBE": 1.76}, {"member": "H₂O", "note": "The step is Si–Si + H₂O → Si–OH + H–Si. In HSE06 and r²SCAN the step between the relaxed ends differs from its name, as Si98–O209 is bonded at both ends. In r²SCAN another route's start, with the reactants placed otherwise, lies 0.17 eV under this one's, so the barrier from there is that much higher.", "HSE06": 1.4, "HISS": 1.61, "r²SCAN": 1.46, "r²SCAN+rVV10": 1.42, "RPBE": 1.25}], "agreement": {"margin": 0.05, "all methods": {"on_each_member's_sign": {"agree": 3, "disagree": 0}, "on_each_pair's_order": {"agree": 3, "disagree": 0}}, "HISS against HSE06": {"on_each_member's_sign": {"agree": 3, "disagree": 0}, "on_each_pair's_order": {"agree": 3, "disagree": 0}, "mean_difference": 0.193, "mean_absolute_difference_as_percent_of_the_mean_size": 12.8, "mean_absolute_difference_in_changes_between_members_as_percent_of_their_mean_size": 13.0}, "r²SCAN against HSE06": {"on_each_member's_sign": {"agree": 3, "disagree": 0}, "on_each_pair's_order": {"agree": 3, "disagree": 0}, "mean_difference": -0.0233, "mean_absolute_difference_as_percent_of_the_mean_size": 4.2, "mean_absolute_difference_in_changes_between_members_as_percent_of_their_mean_size": 15.0}, "r²SCAN+rVV10 against HSE06": {"on_each_member's_sign": {"agree": 2, "disagree": 0}, "on_each_pair's_order": {"agree": 1, "disagree": 0}, "mean_difference": -0.02, "mean_absolute_difference_as_percent_of_the_mean_size": 2.3, "mean_absolute_difference_in_changes_between_members_as_percent_of_their_mean_size": 11.9}, "RPBE against HSE06": {"on_each_member's_sign": {"agree": 2, "disagree": 0}, "on_each_pair's_order": {"agree": 1, "disagree": 0}, "mean_difference": -0.23, "mean_absolute_difference_as_percent_of_the_mean_size": 13.3, "mean_absolute_difference_in_changes_between_members_as_percent_of_their_mean_size": 23.9}}}, {"quantity": "the reaction energy, in eV", "methods_and_checks": [{"for": ["H that leaves"], "about": "Plane-wave PAW DFT, with waves that fade out about a cutoff of 510 eV and end at 561, the one k-point (¼, ¼, ¼) and 0.01 eV of Gaussian smearing. A learned potential proposed each route, and r²SCAN and HSE06 each relaxed its ends and its elastic band, unless a member's note says otherwise. The other hybrids are single points on HSE06's path, and the other functionals on r²SCAN's. Each member has its own lowest route, so the partner atoms can differ, as well as what the series changes. A route has a start and an end. Each is this route's own local minimum, with the reactants or the products side by side, and their lowest form can lie well under it. Against 10 measured activation energies of H₂'s reaction with dangling bonds and of the H's loss, with zero-point terms, HSE06 was 0.35 eV off on average (16% of their size). That missed our marks, but beat predicting no change between like cases. The others' mean misses were: HISS 0.36 eV (17%), r²SCAN 0.39 eV (18%). At the Si and Ge of a channel, its barriers counted from H₂ in the gas were on average 0.33 eV too low (21%), and its energies to free an H atom 0.48 eV too high (18%). Some of the measured barriers count from H₂ dissolved in the oxide, which could move that first error by 0.1 eV (6%) either way. Those are all in Si, SiGe, SiC or SiO₂, and no other material's, passivant's or step's energy was checked. On SiO₂ on Si(001) (model 3): The disorder of so small a cell leaves a built-in field of about 0.5 V/nm in the film, in HSE06, which shifts its levels with depth."}, {"for": ["H₂", "H₂O"], "about": "Plane-wave PAW DFT, with waves that fade out about a cutoff of 510 eV and end at 561, the one k-point (¼, ¼, ¼) and 0.01 eV of Gaussian smearing. A learned potential proposed each route, and r²SCAN and HSE06 each relaxed its ends and its elastic band, unless a member's note says otherwise. The other hybrids are single points on HSE06's path, and the other functionals on r²SCAN's. Each member has its own lowest route, so the partner atoms can differ, as well as what the series changes. A route has a start and an end. Each is this route's own local minimum, with the reactants or the products side by side, and their lowest form can lie well under it. A site alone was relaxed once from the clean stack's structure, with no search for lower forms. Against 10 measured activation energies of H₂'s reaction with dangling bonds and of the H's loss, with zero-point terms, HSE06 was 0.35 eV off on average (16% of their size). That missed our marks, but beat predicting no change between like cases. The others' mean misses were: HISS 0.36 eV (17%), r²SCAN 0.39 eV (18%). At the Si and Ge of a channel, its barriers counted from H₂ in the gas were on average 0.33 eV too low (21%), and its energies to free an H atom 0.48 eV too high (18%). Some of the measured barriers count from H₂ dissolved in the oxide, which could move that first error by 0.1 eV (6%) either way. Those are all in Si, SiGe, SiC or SiO₂, and no other material's, passivant's or step's energy was checked. On SiO₂ on Si(001) (model 3): The disorder of so small a cell leaves a built-in field of about 0.5 V/nm in the film, in HSE06, which shifts its levels with depth."}], "members": [{"member": "H that leaves", "note": "The step is Si–H–Si → Si–Si + H on a nearby anion, in a cell of charge +1.", "HSE06": 0.73, "HISS": 0.81, "r²SCAN": 0.85}, {"member": "H₂", "note": "The step is Si–Si + H₂ → Si–H + H–Si.", "HSE06": -0.59, "HISS": -0.75, "r²SCAN": -0.55, "r²SCAN+rVV10": -0.53, "RPBE": -0.23}, {"member": "H₂O", "note": "The step is Si–Si + H₂O → Si–OH + H–Si. In HSE06 and r²SCAN the step between the relaxed ends differs from its name, as Si98–O209 is bonded at both ends. In r²SCAN another route's start, with the reactants placed otherwise, lies 0.17 eV under this one's, so the barrier from there is that much higher.", "HSE06": -1.09, "HISS": -1.31, "r²SCAN": -1.12, "r²SCAN+rVV10": -1.09, "RPBE": -0.78}], "agreement": {"margin": 0.05, "all methods": {"on_each_member's_sign": {"agree": 3, "disagree": 0}, "on_each_pair's_order": {"agree": 3, "disagree": 0}}, "HISS against HSE06": {"on_each_member's_sign": {"agree": 3, "disagree": 0}, "on_each_pair's_order": {"agree": 3, "disagree": 0}, "mean_difference": -0.1, "mean_absolute_difference_as_percent_of_the_mean_size": 19.1, "mean_absolute_difference_in_changes_between_members_as_percent_of_their_mean_size": 16.5}, "r²SCAN against HSE06": {"on_each_member's_sign": {"agree": 3, "disagree": 0}, "on_each_pair's_order": {"agree": 3, "disagree": 0}, "mean_difference": 0.0433, "mean_absolute_difference_as_percent_of_the_mean_size": 7.9, "mean_absolute_difference_in_changes_between_members_as_percent_of_their_mean_size": 8.2}, "r²SCAN+rVV10 against HSE06": {"on_each_member's_sign": {"agree": 2, "disagree": 0}, "on_each_pair's_order": {"agree": 1, "disagree": 0}, "mean_difference": 0.03, "mean_absolute_difference_as_percent_of_the_mean_size": 3.6, "mean_absolute_difference_in_changes_between_members_as_percent_of_their_mean_size": 12.0}, "RPBE against HSE06": {"on_each_member's_sign": {"agree": 2, "disagree": 0}, "on_each_pair's_order": {"agree": 1, "disagree": 0}, "mean_difference": 0.335, "mean_absolute_difference_as_percent_of_the_mean_size": 39.9, "mean_absolute_difference_in_changes_between_members_as_percent_of_their_mean_size": 10.0}}}, {"quantity": "the top's height over the separated reactants, with the site neutral, any molecule in the gas and any carrier at the band edge of Si, in eV", "methods_and_checks": ["Plane-wave PAW DFT, with waves that fade out about a cutoff of 510 eV and end at 561, the one k-point (¼, ¼, ¼) and 0.01 eV of Gaussian smearing. A learned potential proposed each route, and r²SCAN and HSE06 each relaxed its ends and its elastic band, unless a member's note says otherwise. The other hybrids are single points on HSE06's path, and the other functionals on r²SCAN's. Each member has its own lowest route, so the partner atoms can differ, as well as what the series changes. A route has a start and an end. Each is this route's own local minimum, with the reactants or the products side by side, and their lowest form can lie well under it. A site alone was relaxed once from the clean stack's structure, with no search for lower forms. Against 10 measured activation energies of H₂'s reaction with dangling bonds and of the H's loss, with zero-point terms, HSE06 was 0.35 eV off on average (16% of their size). That missed our marks, but beat predicting no change between like cases. The others' mean misses were: HISS 0.36 eV (17%), r²SCAN 0.39 eV (18%). At the Si and Ge of a channel, its barriers counted from H₂ in the gas were on average 0.33 eV too low (21%), and its energies to free an H atom 0.48 eV too high (18%). Some of the measured barriers count from H₂ dissolved in the oxide, which could move that first error by 0.1 eV (6%) either way. Those are all in Si, SiGe, SiC or SiO₂, and no other material's, passivant's or step's energy was checked. On SiO₂ on Si(001) (model 3): The disorder of so small a cell leaves a built-in field of about 0.5 V/nm in the film, in HSE06, which shifts its levels with depth."], "members": [{"member": "H₂", "note": "The step is Si–Si + H₂ → Si–H + H–Si.", "HSE06": 1.65, "HISS": 1.7, "r²SCAN": 1.6, "r²SCAN+rVV10": 1.5, "RPBE": 1.96}, {"member": "H₂O", "note": "The step is Si–Si + H₂O → Si–OH + H–Si. In HSE06 and r²SCAN the step between the relaxed ends differs from its name, as Si98–O209 is bonded at both ends. In r²SCAN another route's start, with the reactants placed otherwise, lies 0.17 eV under this one's, so the barrier from there is that much higher.", "HSE06": 0.44, "HISS": 0.4, "r²SCAN": 0.25, "r²SCAN+rVV10": 0.03, "RPBE": 1.07}], "agreement": {"margin": 0.05, "all methods": {"on_each_member's_sign": {"agree": 1, "disagree": 0, "too_close_to_tell": 1}, "on_each_pair's_order": {"agree": 1, "disagree": 0}}, "HISS against HSE06": {"on_each_member's_sign": {"agree": 2, "disagree": 0}, "on_each_pair's_order": {"agree": 1, "disagree": 0}, "mean_difference": 0.005, "mean_absolute_difference_as_percent_of_the_mean_size": 4.3, "mean_absolute_difference_in_changes_between_members_as_percent_of_their_mean_size": 7.4}, "r²SCAN against HSE06": {"on_each_member's_sign": {"agree": 2, "disagree": 0}, "on_each_pair's_order": {"agree": 1, "disagree": 0}, "mean_difference": -0.12, "mean_absolute_difference_as_percent_of_the_mean_size": 11.5, "mean_absolute_difference_in_changes_between_members_as_percent_of_their_mean_size": 11.6}, "r²SCAN+rVV10 against HSE06": {"on_each_member's_sign": {"agree": 1, "disagree": 0, "too_close_to_tell": 1}, "on_each_pair's_order": {"agree": 1, "disagree": 0}, "mean_difference": -0.28, "mean_absolute_difference_as_percent_of_the_mean_size": 26.8, "mean_absolute_difference_in_changes_between_members_as_percent_of_their_mean_size": 21.5}, "RPBE against HSE06": {"on_each_member's_sign": {"agree": 2, "disagree": 0}, "on_each_pair's_order": {"agree": 1, "disagree": 0}, "mean_difference": 0.47, "mean_absolute_difference_as_percent_of_the_mean_size": 45.0, "mean_absolute_difference_in_changes_between_members_as_percent_of_their_mean_size": 26.4}}}]}